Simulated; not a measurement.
{"property": "core-level binding energies and their shifts (XPS)", "surface": "amorphous InGaZnO₄ with 6.9 OH per nm²", "species": "What this step leaves on the surface.", "step": "Later ligand exchange, on amorphous InGaZnO₄ with 6.9 OH per nm²: first Hf(NMe₂)₄ binds at O–H and loses NMe₂ as HNMe₂; and in this step the grafted group loses NMe₂ as HNMe₂ to another O–H", "equation": "O–H* + O–Hf(NMe₂)₃* → (O)₂Hf(NMe₂)₂* + HNMe₂", "notation": "A star marks what is bound to the surface. The atoms before a grafted atom count the surface's hydrogens that its ligands have taken, and it may be bonded to more. NMe₂ is dimethylamido.", "molecules": ["Hf(NMe₂)₄, tetrakis(dimethylamido)hafnium (TDMAH)", "HNMe₂, dimethylamine"], "structure_from": "r²SCAN+rVV10 in our DFT code relaxed it, after a search with a learned potential. In that functional the step's energy is +0.20 eV, where a negative one is downhill. That doesn't show that the step occurs, and the product may have lower forms.", "series": ["Core levels after a step on several surfaces: first Hf(NMe₂)₄ binds at X–H and loses NMe₂ as HNMe₂; and in this step the grafted group loses NMe₂ as HNMe₂ to another X–H, changing the surface", "Core levels after a step on amorphous InGaZnO₄ with 6.9 OH per nm²: first M(NMe₂)₄ binds at O–H and loses NMe₂ as HNMe₂; and in this step the grafted group loses NMe₂ as HNMe₂ to another O–H, changing the central atom M", "Core levels after a step on amorphous InGaZnO₄ with 6.9 OH per nm²: first HfL₄ binds at O–H and loses L as HL; and in this step the grafted group loses L as HL to another O–H, changing the ligand L", "Core levels after a step on amorphous InGaZnO₄ with 6.9 OH per nm²: first a precursor of Hf binds at O–H and loses NMe₂ as HNMe₂; and in this step the grafted group loses NMe₂ as HNMe₂ to another O–H, changing the rest of the precursor", "Core levels after a step on amorphous InGaZnO₄ with 6.9 OH per nm²: Hf(NMe₂)₄ loses one NMe₂ after another, the first as it arrives from the gas, changing the number of ligands already lost"], "slab": "The slab was cut from a glass that the learned potential PET-MAD-S 1.6 quenched from the melt, and that r²SCAN+rVV10 relaxed to zero stress. Its lower part is held, and carries three split water molecules. That potential placed the water, and annealed the slab, and r²SCAN+rVV10 then chose among several forms. Here its cell has 55 O, 12 Zn, 12 In, 12 Ga, 24 H, Hf, 4 C and 2 N in all, on 1.16 nm², which makes 0.86 of the added species per nm². This is one patch of 1.2 nm² of one glass, whose sites differ from each other and from other patches'. The clean face is metastable, as a rearranged form of a slab of 105 atoms lies about 0.4 eV lower in r²SCAN+rVV10.", "definition": "A binding energy is the energy that takes one electron out of that atom's core shell, with the other electrons relaxed and the nuclei held, as in the main line of an X-ray photoelectron spectrum (XPS). It counts from the clean face's vacuum level, with the substrate's own lines held where they are on the clean face, as spectra are aligned in practice. A measured spectrum counts from the sample's Fermi level, and so lies several eV lower, so it's the distances between the lines here, the substrate's included, that compare with one. A shift is this line less the other, so that a positive one is a higher binding energy. Its initial-state part is the change in the depth of the shell's Kohn–Sham level without a hole, and its final-state part is the rest, which is negative where the hole is better screened. Satellites, multiplets and vibrations are left out.", "method": "Plane-wave PAW DFT in VASP 6.6.1, in r²SCAN, HSE06 and PBEsol, all on that one structure, with a cutoff of 450 eV, real-space projectors, Gaussian smearing of 0.05 eV, the Γ point, and the Coulomb kernel cut off across the vacuum. The PAW files are O, Zn, In_d, Ga_d, H, Hf_sv_GW, C and N_GW. Each energy is the difference of two self-consistent total energies, with and without the hole (ΔSCF). The hole is spherical and has no spin, and the rest of the core is frozen. The runs have no spin. The electron leaves the slab. Our own classical correction turns the thin slab, with a hole in every cell, into a thick solid with one hole. It treats the hole as a charge in a layered dielectric (after Komsa and Pasquarello, Phys. Rev. Lett. 110, 095505, 2013), whose permittivity is the slab's own answer to a field in r²SCAN. With a hole the bands' fillings are held, with few or no empty bands, so VASP's warnings of too few bands and of their order are expected. The energy is minimised until a step gains under 3 meV, or for at most 16 steps (twice, if those still gain over 30), in PBEsol from the ground state's orbitals, and then in each other functional from the last one's. That aims at the state which grows out of the ground state, though where the hole pulls an empty level down, electrons can drift into it. Charges are Bader's, from critic2, and count the hole's own. They're only a rough guide to a shift, since a hole makes its atom's basin swell, and the border between two atoms of one element moves easily. So a species' gain of Bader electrons overstates what the hole draws from the slab, most of all where its atom is bonded to the surface. A bond here is a distance within about 0.4 Å of the sum of two covalent radii.", "scale": "The calculation gives only differences, so each functional is made to match one measured line of each element, which no shift depends on: Hf 4f7/2 at 14.2 eV from the Fermi level in hafnium (as given by the X-Ray Data Booklet), with HSE06 made to match r²SCAN on HfCl4 gas instead; N 1s at 405.52 eV in NH3 gas (as given by Jana and Herbert, 2023); C 1s at 290.84 eV in CH4 gas (as given by Wang and Chong, 2025); O 1s at 539.9 eV in H2O gas (as given by Ozaki et al., 2016); Ga 2p3/2 at 1116.4 eV from the Fermi level in gallium (as given by the X-Ray Data Booklet), with HSE06 made to match r²SCAN on GaMe3 gas instead; In 3d5/2 at 443.9 eV from the Fermi level in indium (as given by the X-Ray Data Booklet), with HSE06 made to match r²SCAN on InMe3 gas instead; Zn 2p3/2 at 1021.8 eV from the Fermi level in zinc (as given by the X-Ray Data Booklet), with HSE06 made to match r²SCAN on ZnMe2 gas instead. ", "known_errors": "Our lab check was on OH, water and small molecules on oxides, half of them on TiO₂. r²SCAN missed 14 measured shifts between two lines of one element in one sample by 0.30 eV on average, or 11% of their mean size (HSE06 by 0.31 eV and PBEsol by 0.29 eV), and by 1.1 at most, and had the right sign in 14 of the 14 of 0.2 eV or more. It missed 4 distances between lines of unlike elements by 0.34 eV on average, or 0.16% (HSE06 by 0.26 eV and PBEsol by 0.53 eV), and by 0.5 at most. That met our own marks. It had no case like this one, with such a species on this sort of substrate, so these values' errors may be larger. A transition metal's own line in a compound is less sure: r²SCAN missed 6 measured shifts of Ti, Cr, Fe and Co between gases by 0.45 eV on average, or 18% (HSE06 by 0.30 eV). The scale of Hf, Ga, In and Zn is set in a metallic crystal, and carries over to other materials less well. On such scales r²SCAN's binding energies of gases were off from measurements by -0.1 to +0.1 eV for Sn, -1.2 to -0.3 eV for Ti, -1.1 to -0.3 eV for Cr, +0.3 to +0.4 eV for Fe and +0.2 to +0.9 eV for Co (at most 0.3%), and no other element was tested. A distance between such a line and another element's has that error too, and shifts between like compounds should be surer. On the molecules by which we chose the PAW files, r²SCAN's shifts differed on average from those of all-electron PySCF, whose whole core relaxes, by 0.04 eV for Hf (2%; 3 molecules; 0.25 eV in the final-state part alone), 0.04 eV for N (1%; 8 molecules; 0.02 eV in the final-state part alone), 0.05 eV for C (1%; 10 molecules; 0.03 eV in the final-state part alone), 0.03 eV for O (2%; 8 molecules; 0.05 eV in the final-state part alone), 0.04 eV for Ga (2%; 4 molecules; 0.29 eV in the final-state part alone), 0.04 eV for In (2%; 3 molecules; 0.08 eV in the final-state part alone) and 0.14 eV for Zn (6%; 3 molecules; 0.29 eV in the final-state part alone). In tests on a few insulators and semiconductors, a line moved by 0.03 eV on average and 0.16 at most with the holes twice as far apart, at the same coverage (21 holes, in PBEsol); by 0.03 eV on average and 0.10 at most with a thicker slab (9 holes, in PBEsol); by 0.01 eV on average and 0.08 at most with a finer k-mesh (15 holes, in PBEsol); by 0.03 eV on average and 0.13 at most with a cutoff of 600 eV and exact projectors (9 holes, in r²SCAN). Between our thin slabs of one compound, the distance of the substrate's own lines from each other varies by up to about 0.4 eV (0.7 in SrTiO₃). No shift of a surface species from a free molecule was checked against measurements, and such a one also has the error of the face's vacuum level. The lines are for this coverage, and include the field of the species in the other cells. In three PBEsol tests outside metals, a quarter of the coverage moved a line by 0.14 to 0.37 eV, or 14 to 27% of the species' change to the vacuum level. A line also depends on its structure: bonds 0.02 Å shorter moved one molecule's Hf 4f by 0.22 eV.", "doubts_on_the_structure": ["Each line's atom is described by its bonds in the structure that was used."], "substrate": {"about": "Its own lines are of a hole on one atom near the clean slab's middle, which is only 5 Å under its outermost atoms, moved by their initial-state shifts to the mean of that element's atoms there.", "binding_energy_eV": {"In 3d5/2": {"r²SCAN": 448.97, "HSE06": 449.05, "PBEsol": 448.82}, "Ga 2p3/2": {"r²SCAN": 1121.72, "HSE06": 1121.84, "PBEsol": 1121.49}, "Zn 2p3/2": {"r²SCAN": 1025.85, "HSE06": 1025.97, "PBEsol": 1025.75}, "O 1s": {"r²SCAN": 534.55, "HSE06": 534.54, "PBEsol": 534.64}}, "standard_deviation_of_those_atoms'_levels_in_r²SCAN_eV": {"In": 0.35, "Ga": 0.36, "Zn": 0.21, "O": 0.43}, "electronic_permittivity_in_the_slab's_middle_in_r²SCAN": 4.0, "change_of_the_vacuum_level_from_the_clean_face's_in_r²SCAN_eV": -0.14}, "lines": [{"line": "Hf 4f7/2", "atom": "Hf1", "which_is": "Hf in C4H12HfN2, bonded to 2 N, and to 3 O of the surface", "atoms_like_it_with_itself": 1, "bond_lengths_ang": {"N": [2.02, 2.75], "surface O": [1.95, 2.01, 2.03]}, "height_over_the_clean_face's_outermost_heavy_atom_ang": -0.6, "binding_energy_eV": {"r²SCAN": 20.09, "HSE06": 20.11, "PBEsol": 19.76}, "shifts": [{"from": "free Hf(NMe2)4's Hf bonded to 4 N", "eV": {"r²SCAN": -0.11, "HSE06": -0.08, "PBEsol": -0.16}, "initial-state_part_in_r²SCAN_eV": 0.59, "final-state_part_in_r²SCAN_eV": -0.7}], "in_r²SCAN": {"bader_charge_without_and_with_the_hole_e": [2.48, 2.56], "species'_gain_of_bader_electrons_with_the_hole": 0.55, "correction_for_the_hole's_images_already_included_eV": 2.87}}, {"line": "N 1s", "atom": "N2", "which_is": "N in C4H12HfN2, bonded to 2 C and Hf, and to Ga of the surface", "atoms_like_it_with_itself": 1, "bond_lengths_ang": {"C": [1.47, 1.48], "Hf": [2.75], "surface Ga": [1.91]}, "height_over_the_clean_face's_outermost_heavy_atom_ang": 0.1, "binding_energy_eV": {"r²SCAN": 403.15, "HSE06": 403.27, "PBEsol": 403.27}, "shifts": [{"from": "free Hf(NMe2)4's N bonded to 2 C and Hf", "eV": {"r²SCAN": 0.2, "HSE06": 0.27, "PBEsol": 0.14}, "initial-state_part_in_r²SCAN_eV": 1.18, "final-state_part_in_r²SCAN_eV": -0.98}], "in_r²SCAN": {"bader_charge_without_and_with_the_hole_e": [-1.22, -1.18], "species'_gain_of_bader_electrons_with_the_hole": 0.34, "correction_for_the_hole's_images_already_included_eV": 2.92}}, {"line": "C 1s", "atom": "C3", "which_is": "C in C4H12HfN2, bonded to 3 H and N", "atoms_like_it_with_itself": 4, "bond_lengths_ang": {"H": [1.09, 1.1, 1.1], "N": [1.45]}, "height_over_the_clean_face's_outermost_heavy_atom_ang": 1.4, "binding_energy_eV": {"r²SCAN": 290.06, "HSE06": 290.11, "PBEsol": 289.99}, "shifts": [{"from": "free Hf(NMe2)4's C bonded to 3 H and N (the mean of 8 such atoms, at 290.92 eV in r²SCAN, which lie from 290.85 to 290.98)", "eV": {"r²SCAN": -0.86, "HSE06": -0.83, "PBEsol": -0.9}, "initial-state_part_in_r²SCAN_eV": 0.03, "final-state_part_in_r²SCAN_eV": -0.89}], "in_r²SCAN": {"bader_charge_without_and_with_the_hole_e": [0.31, -0.75], "species'_gain_of_bader_electrons_with_the_hole": 0.16, "range_of_the_like_atoms'_initial-state_shifts_from_this_one_eV": [-0.03, 0.24], "correction_for_the_hole's_images_already_included_eV": 3.09}}, {"line": "N 1s", "atom": "N4", "which_is": "N in C4H12HfN2, bonded to 2 C and Hf", "atoms_like_it_with_itself": 1, "bond_lengths_ang": {"C": [1.45, 1.45], "Hf": [2.02]}, "height_over_the_clean_face's_outermost_heavy_atom_ang": 1.3, "binding_energy_eV": {"r²SCAN": 402.26, "HSE06": 402.34, "PBEsol": 402.41}, "shifts": [{"from": "free Hf(NMe2)4's N bonded to 2 C and Hf", "eV": {"r²SCAN": -0.7, "HSE06": -0.66, "PBEsol": -0.72}, "initial-state_part_in_r²SCAN_eV": 0.13, "final-state_part_in_r²SCAN_eV": -0.83}], "in_r²SCAN": {"bader_charge_without_and_with_the_hole_e": [-1.31, -1.2], "species'_gain_of_bader_electrons_with_the_hole": 0.24, "correction_for_the_hole's_images_already_included_eV": 3.06}}, {"line": "O 1s", "atom": "O5", "which_is": "surface O bonded to H, and to Hf of the species", "atoms_like_it_with_itself": 1, "bond_lengths_ang": {"H": [0.97], "species Hf": [2.01]}, "hydrogen_bonds": ["donated to O, 1.88 Å from the H", "accepted from O, 1.94 Å from the H"], "height_over_the_clean_face's_outermost_heavy_atom_ang": -1.5, "binding_energy_eV": {"r²SCAN": 535.22, "HSE06": 535.22, "PBEsol": 535.18}, "shifts": [{"from": "the substrate's own line", "eV": {"r²SCAN": 0.67, "HSE06": 0.68, "PBEsol": 0.54}, "initial-state_part_in_r²SCAN_eV": -0.29, "final-state_part_in_r²SCAN_eV": 0.96}], "in_r²SCAN": {"bader_charge_without_and_with_the_hole_e": [-1.4, -0.91], "correction_for_the_hole's_images_already_included_eV": 2.74}}, {"line": "Ga 2p3/2", "atom": "Ga6", "which_is": "surface Ga bonded to 3 O, and to N of the species", "atoms_like_it_with_itself": 1, "bond_lengths_ang": {"O": [1.85, 1.86, 1.91], "species N": [1.91]}, "height_over_the_clean_face's_outermost_heavy_atom_ang": -1.1, "binding_energy_eV": {"r²SCAN": 1122.09, "HSE06": 1122.22, "PBEsol": 1121.89}, "shifts": [{"from": "the substrate's own line", "eV": {"r²SCAN": 0.37, "HSE06": 0.38, "PBEsol": 0.4}, "initial-state_part_in_r²SCAN_eV": 0.29, "final-state_part_in_r²SCAN_eV": 0.08}], "in_r²SCAN": {"bader_charge_without_and_with_the_hole_e": [1.79, 2.13], "correction_for_the_hole's_images_already_included_eV": 2.77}}, {"line": "O 1s", "atom": "O7", "which_is": "surface O bonded to 2 Zn, and to Hf of the species", "atoms_like_it_with_itself": 1, "bond_lengths_ang": {"Zn": [1.97, 2.0], "species Hf": [2.03]}, "hydrogen_bonds": ["accepted from O, 2.06 Å from the H"], "height_over_the_clean_face's_outermost_heavy_atom_ang": -1.7, "binding_energy_eV": {"r²SCAN": 534.36, "HSE06": 534.34, "PBEsol": 534.52}, "shifts": [{"from": "the substrate's own line", "eV": {"r²SCAN": -0.18, "HSE06": -0.2, "PBEsol": -0.13}, "initial-state_part_in_r²SCAN_eV": -0.31, "final-state_part_in_r²SCAN_eV": 0.13}], "in_r²SCAN": {"bader_charge_without_and_with_the_hole_e": [-1.28, -0.79], "correction_for_the_hole's_images_already_included_eV": 2.71}}, {"line": "O 1s", "atom": "O8", "which_is": "surface O bonded to Ga, and to Hf of the species", "atoms_like_it_with_itself": 1, "bond_lengths_ang": {"Ga": [1.79], "species Hf": [1.95]}, "height_over_the_clean_face's_outermost_heavy_atom_ang": -0.6, "binding_energy_eV": {"r²SCAN": 534.34, "HSE06": 534.34, "PBEsol": 534.44}, "shifts": [{"from": "the substrate's own line", "eV": {"r²SCAN": -0.21, "HSE06": -0.2, "PBEsol": -0.21}, "initial-state_part_in_r²SCAN_eV": -0.66, "final-state_part_in_r²SCAN_eV": 0.45}], "in_r²SCAN": {"bader_charge_without_and_with_the_hole_e": [-1.25, -0.74], "correction_for_the_hole's_images_already_included_eV": 2.79}}], "agreement_of_the_functionals": {"shifts_whose_sign_they_agree_on": 7, "shifts_whose_sign_they_disagree_on": 0, "other_shifts_within_0.1_eV_of_zero_in_one_or_more": 1, "their_mean_span": "0.07 eV, or 18% of the shifts' mean size"}, "clean_face's_top_atoms'_binding_energies_in_r²SCAN_eV": ["O bonded to H, Ga and In, 2.7 Å deep: 535.99", "O bonded to H, Ga and In, 0.3 Å deep: 537.20", "Ga bonded to 4 O, 2.0 Å deep: 1121.90", "Ga bonded to 4 O, 2.5 Å deep: 1122.23", "O bonded to H and Ga, 0.0 Å deep: 536.09", "O bonded to H and Ga, 0.4 Å deep: 536.46", "O bonded to H and 2 Zn, 1.8 Å deep: 536.45", "O bonded to H, In and Zn, 0.5 Å deep: 535.83", "Ga bonded to 5 O, 1.8 Å deep: 1122.26"], "structure": {"about": "In Å, with z along the outward normal. The atoms with lines are numbered, and the rest of the species and the slab's nearest atoms follow.", "cell_ang": [[10.829, 0.0, 0.0], [0.318, 10.751, 0.0], [0.0, 0.0, 25.0]], "atoms": ["Hf1 0.00 0.00 0.00", "N2 2.27 -1.40 0.70", "C3 -1.98 -0.97 2.03", "N4 -0.82 -0.13 1.84", "O5 -0.27 -1.76 -0.94", "Ga6 3.76 -1.35 -0.48", "O7 -1.41 0.93 -1.12", "O8 1.38 1.37 -0.01", "C 1.88 -2.78 1.02", "C 2.66 -0.72 1.95", "H 2.67 -3.33 1.55", "H 0.99 -2.77 1.67", "H 1.62 -3.32 0.11", "H 1.83 -0.74 2.66", "H 2.89 0.33 1.74", "H 3.53 -1.18 2.44", "C -0.57 0.74 2.97", "H -2.15 -1.61 1.16", "H -1.86 -1.63 2.90", "H -2.89 -0.38 2.19", "H -0.34 0.17 3.88", "H 0.28 1.40 2.76", "H -1.44 1.38 3.18", "H -0.13 -2.00 -1.87", "Ga 2.46 1.46 -1.44", "O 3.77 0.15 -1.57", "O 4.42 -2.84 -1.38", "O 5.59 -1.11 0.02", "H -0.97 -3.50 -0.46", "Zn -0.51 0.87 -2.87", "Zn -2.57 2.47 -1.65", "H 8.08 -0.54 -1.65", "O 1.97 -4.85 -1.94", "O 7.11 -3.51 0.24", "H 4.64 2.18 1.06", "H 6.66 -3.46 1.09", "Zn 5.68 0.61 -0.74", "O -0.36 -3.18 -3.31", "O -1.00 -4.45 -0.70", "O 1.40 0.68 -2.78", "O -1.58 2.33 -3.64", "Ga 6.35 -2.42 -1.18", "O 7.46 -1.15 -2.11", "Ga 0.10 -4.56 -2.20", "O 3.24 3.01 -1.98", "Ga 3.78 -4.45 -1.95", "O -1.33 -0.49 -4.05"]}, "run_times": ["the ground state of a slab in VASP, in PBEsol and then r²SCAN and then HSE06, with its answer to a field (122 atoms): 2,518 s on 16 vCPUs (AMD EPYC).", "a core hole of a slab in VASP, in PBEsol and then r²SCAN and then HSE06, 8 runs (122 atoms): 1,090 to 2,409 s each on 16 vCPUs (AMD EPYC, Intel Xeon)."]}